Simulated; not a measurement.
{"formula": "Y12Zn6Sn", "space_group": "Im-3", "property": "Bader charges", "method": {"name": "r²SCAN, with Bader's analysis of the density", "program": "our DFT code", "known_error": "In our tests on over 100 crystals, our DFT code's and VASP's mean charges of an element differed by 0.01 e in the median, and by about 0.3 e at most, in perchlorates, where our DFT code's match a calculation with all the electrons."}, "notes": ["A Bader charge is not an oxidation state: in a salt it's usually smaller, and in an alloy it also counts how the atoms share the space.", "Our own script averages the atoms' charges, and gives any maximum of the density on a bond between two like atoms of a non-metal or metalloid to those atoms.", "Electrons between the atoms, as in an electride, count as an atom's unless the density has a maximum there.", "The values leave out spin–orbit coupling."], "structure": {"cell": {"a": 10.03}, "sites": [["Y", "24g", 0, 0.1912, 0.2941], ["Zn", "12e", 0.1217, 0, 0.5], ["Sn", "2a", 0, 0, 0]], "relaxed_in": "r²SCAN", "starting_structure": "a calculated one from the Alexandria database"}, "values": {"mean_charges_e": {"Y": 1.19, "Zn": -1.79, "Sn": -2.55}, "mean_basin_volumes_Å3": {"Y": 22.0, "Zn": 29.9, "Sn": 50.5}, "electrons_outside_the_atoms_per_formula_unit": 0.98}, "ground_state": {"method": "r²SCAN", "program": "our DFT code", "energy_above_hull_meV_per_atom": 77, "magnetic_order": "none"}, "notes_on_the_results": {"notes": ["The density has maxima away from the nuclei, whose 0.98 electrons per formula unit belong to no atom.", "The basins leave out 2% of the cell, where the density is under 0.001 electrons per bohr³ or belongs to no atom."]}, "run_times": {"this_property": ["Our DFT code, r²SCAN single point with Bader charges (19 atoms, 6×6×6 k-mesh): 19 s on 16 vCPUs (Intel Xeon)."]}}